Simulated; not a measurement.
{"formula": "PtSn4", "space_group": "Ccce", "property": "Seebeck coefficient against doping and temperature", "of": {"carriers": "electrons"}, "method": {"name": "Boltzmann equation at a constant relaxation time, on r²SCAN's bands with spin–orbit coupling", "program": "The DFT code and BoltzTraP2 26.3.1", "known_error": "In our tests on six undoped semimetals at 300 K, it had the wrong sign in four, and missed the measured coefficients by 9 to 177 μV/K. In later tests with the DFT code on ScAs and WSi₂, whose bands overlap by over 1 eV, it had the right signs, and missed their small coefficients by up to 7 μV/K. Our only test on a doped crystal whose bands overlap by over 0.1 eV in r²SCAN was Cu₃SbSe₄, which is really a semiconductor, and there it missed measured coefficients by up to 340 μV/K."}, "notes": ["Each mass is that of one parabolic band with as many electrons and the same conductivity or Seebeck coefficient. Those are of the electrons alone, and count the undoped crystal's own among them.", "The values without an axis are for grains of all orientations side by side.", "While one sign of carrier conducts, the coefficient depends on how the relaxation time changes with energy, and not on its length. The second set of values has scattering in proportion to the density of states, which in doped crystals missed measurements by more, nearly always falling short, and sometimes had the wrong sign. Among undoped semimetals it had the measured sign in CoSi, NbP, NbAs, TaAs and ScAs, but on r²SCAN's bands not in Fe₂VAl.", "Doping only moves the Fermi level in the static crystal's bands, which is crude at 10²¹ per cm³. Phonon drag and polarons are left out, and whether the crystal can be so doped or so heated isn't calculated.", "The remaining notes are on the crystal's structure and ground state.", "r²SCAN puts grey tin, the reference for Sn, about 0.1 eV per atom too far below white tin, the metal (against the real difference in Mehl et al., arXiv:2010.07168). So a metal's formation energy can be about 0.1 eV too high for each Sn atom, as our fit to measured intermetallics also finds, with a wide scatter. That changes its energy above the hull only where elemental Sn is a competing phase."], "caution": "Some of these results are doubtful; see the notes after them.", "values": {"seebeck_coefficient_microvolt_per_K": null}, "structure": {"origin_choice": 2, "cell": {"a": 6.464, "b": 11.515, "c": 6.435}, "sites": [["Pt", "4a", 0, 0.25, 0.25], ["Sn", "16i", 0.1679, 0.1241, 0.5848]], "relaxed_in": "r²SCAN", "starting_structure": "a measured one from the Crystallography Open Database"}, "ground_state": {"method": "r²SCAN", "program": "dft", "energy_above_hull_meV_per_atom": 43, "magnetic_order": "none"}, "notes_on_the_results": {"notes": ["The interpolation misses further points by about 20 meV, which is more than our check allows. So the figures are only a guide, and aren't counted as this crystal's values.", "The undoped crystal's own electrons and holes change the coefficient by 10 μV/K or more up to 10²¹ per cm³ at 300 K, up to 10²¹ at 600 K and up to 10²¹ at 900 K, and the second set's often at heavier doping and lower temperature too. Those values, of which some even have their sign reversed, hang on the overlap, and on giving electrons and holes the same relaxation time.", "The bands have an overlap of 0.84 eV, against an overlap of 0.76 eV without spin–orbit coupling. A narrow gap or an overlap can change much with the method, and these results with it.", "Within 0.3 eV of their bottom, the conduction bands have minima at a point near k = (0.01, 0.01, 0.07) (2 valleys), at a point near k = (0.22, 0.69, 0.5) (4 valleys, 0.25 eV higher) and at a point near k = (0, 0.83, 0.07) (4 valleys, 0.27 eV higher). Here k is in the reciprocal axes of the conventional cell. Valleys with a barrier of under 15 meV between them count as one.", "BoltzTraP2 interpolated the bands from 762 k-points that symmetry leaves distinct, and misses further points in and around the overlap by about 20 meV.", "If the real crystal has a gap, even HSE06 may leave it too narrow or closed, since the structure was relaxed without one, which can move the bonds that set it.", "The undoped values hang on the overlap, and the coefficient above all on the assumption that electrons and holes have the same relaxation time.", "The highest power factor is sought among the dopings of 10¹⁷ to 10²¹ per cm³ that give the coefficient the carriers' own sign, and leave the Fermi level within 0.5 eV of the overlap. At 300, 600 and 900 K it is still rising at one of those limits. At 300, 600 and 900 K its coefficient is under 100 μV/K in size, so the carriers' own conduction of heat would leave a poor thermoelectric."]}, "run_times": {"this_property": ["r²SCAN+SOC single point with band energies, 6 runs (10 atoms, 240 k-points): from 29 s (bands at 39 k-points) to 71 s (bands at 228 k-points) on 16 vCPUs (AMD EPYC), summing to 4.6 min.", "BoltzTraP2, band interpolation and Boltzmann transport (10 atoms, 11 bands, 762 irreducible k-points): 31 s on 4 vCPUs (AMD EPYC).", "BoltzTraP2, band interpolation and search for valleys (10 atoms, 11 bands, 762 irreducible k-points): 23 s on 4 vCPUs (AMD EPYC).", "Together these used 77 vCPU-minutes."]}}